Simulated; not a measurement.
{"formula": "Y3MgN", "space_group": "R-3c", "property": "relaxed structure and formation energy", "method": {"name": "r²SCAN", "program": "dft", "known_error": "On compounds other than oxides and halides in our tests, it missed measured formation enthalpies by 0.06 eV per atom and volumes by 1.6% on average. Its competing phases and elements may have used one too. Put on one zero, their energies agreed within 0.13 meV per atom in nine of ten, but about one magnetic run in fifty ended in another state."}, "notes": ["A learned potential took the relaxation's first steps, and DFT finished it. No distortion of lower symmetry was looked for, except any that an order of spins or orbitals brings, so the crystal may be unstable against one.", "The hull is built from a list of measured and predicted phases of these elements, in the same method. Most of those were relaxed by a learned potential and then loosely by DFT, which in a few left the potential's cell as it was.", "In our tests the cohesive energies of 22 transition metals missed by 0.4 eV per atom on average, and a compound carries its elements' errors in proportion.", "The states at the Fermi level are averaged over about 0.1 eV.", "The formation energy is relative to hcp Y (ferromagnetic in r²SCAN, unlike the real metal; the moments lower it by about 40 meV per atom), hcp Mg and N₂ molecules."], "values": {"formation_energy_eV_per_atom": -0.828, "energy_above_hull_meV_per_atom": 0, "cohesive_energy_eV_per_atom": 4.6, "band_gap_eV": 0.0, "states_at_fermi_level_per_eV_per_atom": 0.51, "unenhanced_sommerfeld_coefficient_mJ_per_K2_per_mol_of_atoms": 1.2, "density_g_per_cm3": 4.37, "volume_Å3_per_atom": 23.18, "magnetic_order": "none", "dimensions_of_bonding": 3, "is_polar": false, "nearest_neighbours_Å": {"Y–N": 2.44, "Y–Mg": 3.3}, "neighbours": {"Y": "2 N at 2.44 Å (173° apart), 4 Mg (1 at 3.30, 2 at 3.45 and 1 at 3.59 Å) and 8 Y at 3.45 Å", "Mg": "12 Y (3 at 3.30, 6 at 3.45 and 3 at 3.59 Å) [cuboctahedron]", "N": "6 Y at 2.44 Å [NY₆ octahedron]"}, "lowest_mixture_of_other_formulas": [{"formula": "YMg", "space_group": "Pm-3m", "share_of_atoms": 0.4, "formation_energy_eV_per_atom": -0.112, "structure_is_from": "the Materials Project"}, {"formula": "YN", "space_group": "Fm-3m", "share_of_atoms": 0.4, "formation_energy_eV_per_atom": -1.959, "structure_is_from": "the Materials Project"}, {"formula": "Y", "share_of_atoms": 0.2}], "energy_above_that_mixture_meV_per_atom": 0}, "structure": {"cell": {"a": 6.889, "c": 16.915}, "sites": [["Y", "18e", 0.479, 0, 0.25], ["Mg", "6a", 0, 0, 0.25], ["N", "6b", 0, 0, 0]], "relaxed_in": "r²SCAN", "before_relaxation": {"source": "a calculated one from the Alexandria database", "space_group": "R-3c", "cell": {"a": 6.903, "c": 16.939}, "sites": [["Y", "18e", 0.4782, 0, 0.25], ["Mg", "6a", 0, 0, 0.25], ["N", "6b", 0, 0, 0]]}}, "notes_on_the_results": {"notes": ["Another structure of this formula, one from Alexandria in space group Pm-3m, lies 2 meV per atom above the crystal, which counts as a tie, and has nearly the same volume.", "No lower state came from starting with parallel spins."]}, "run_times": {"relaxation_and_ground_state": ["The learned potential PET-MAD, first guess at the structure, which DFT may not use (10 atoms): 14 s on 4 vCPUs (AMD EPYC).", "r²SCAN single point, 4 runs (10 atoms): from 8 s (5×5×5 k-mesh, light settings) to 14 s (5×5×5 k-mesh, spin-polarised, light settings) on 4 vCPUs (AMD EPYC), summing to 48 s.", "r²SCAN relaxation, 2 runs (10 atoms): 8 s (7×7×7 k-mesh, 2 steps) and 9 s (6×6×6 k-mesh, 5 steps) on 16 vCPUs (AMD EPYC).", "r²SCAN single point with band energies (10 atoms, 6×6×6 k-mesh, bands at 111 k-points): 9 s on 16 vCPUs (AMD EPYC).", "Together these used 11 vCPU-minutes."]}}